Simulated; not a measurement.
{"formula": "La2Ta3O8S2", "space_group": "Pnnm", "property": "point defect", "of": {"defect": "Ta vacancy", "site": ["Ta", "4e", 0, 0, 0.287]}, "method": {"name": "r²SCAN supercell at one k-point, searched from several starting structures in PBEsol, corrected for its size, and set against HSE06's band edges", "program": "VASP 6.6.1, with our DFT code for the band edges and the permittivity, and pydefect 0.10.1 for the correction"}, "notes": ["O₂ is taken as no richer than at 1000 K and 1 bar, and all else is at 0 K.", "The remaining notes are on the crystal's structure and ground state.", "The gap in r²SCAN is typically 20 to 30% too narrow, by our tests."], "caution": "Some of these results are doubtful; see the notes after them.", "values": {"host_band_gap_eV": 1.8, "stable_charges": null, "transition_levels": [{"charges": "+1/0", "above_valence_band_eV": 0.65, "below_conduction_band_eV": 1.15}, {"charges": "0/-1", "above_valence_band_eV": null, "below_conduction_band_eV": null}, {"charges": "-1/-2", "above_valence_band_eV": null, "below_conduction_band_eV": null}, {"charges": "-2/-3", "above_valence_band_eV": 1.19, "below_conduction_band_eV": 0.61}], "formation_energy_with_fermi_level_at_valence_band_top_eV": {"+1": -0.8, "0": -0.15, "-1": null, "-2": 1.44, "-3": 2.63}, "formation_energy_with_fermi_level_in_mid_gap_eV": null, "growth_for_these_energies": {"favours_the_defect": "most", "chemical_potentials_from_elements_at_0_K_eV": {"Ta": -3.12}, "in_equilibrium_with": ["solid LaTa₃O₉ (structure by analogy)", "solid La₂S₃ from the Materials Project", "solid LaTa₇O₁₉ from the Materials Project"]}, "opposite_growth": {"chemical_potentials_from_elements_at_0_K_eV": {"Ta": -0.09}, "in_equilibrium_with": ["solid LaTaO₄ from the Materials Project", "solid Ta₃S₂ from the Materials Project"], "adds_to_formation_energy_eV": 3.04}, "unpaired_electrons": {"+1": 0, "0": 1, "-1": 0, "-2": 1, "-3": 0}, "capture_of_a_carrier": {"charge_before": 1, "captures": "electron", "zero_phonon_line_eV": 1.15, "relaxation_energy_eV": 0.35, "mean_phonon_energy_meV": 30, "huang_rhys_factor": 11.7, "classical_barrier_to_nonradiative_capture_eV": 0.45, "emission_peak_if_radiative_eV": 0.8, "emission_width_at_300_K_eV": 0.34}}, "structure": {"cell": {"a": 9.893, "b": 11.83, "c": 7.657}, "sites": [["La", "4g", 0.2055, 0.3353, 0], ["La", "4g", 0.2713, 0.8449, 0], ["Ta", "4e", 0, 0, 0.287], ["Ta", "8h", 0.1365, 0.5809, 0.2502], ["O", "4g", 0.1332, 0.554, 0], ["O", "4g", 0.3493, 0.0498, 0], ["O", "8h", 0.0558, 0.3976, 0.2559], ["O", "8h", 0.1969, 0.9756, 0.2656], ["O", "8h", 0.2129, 0.7226, 0.25], ["S", "4g", 0.0195, 0.1327, 0], ["S", "4g", 0.4822, 0.6536, 0]], "relaxed_in": "r²SCAN", "starting_structure": "a calculated one from the Materials Project"}, "ground_state": {"method": "r²SCAN", "program": "our DFT code", "energy_above_hull_meV_per_atom": 0, "magnetic_order": "none"}, "notes_on_the_results": {"notes": ["Its formation energy is below zero at every Fermi level, so either the crystal takes up this defect in bulk, or a competing phase that would limit it isn't listed.", "Charges from +3 to −3 were calculated, in a supercell of 120 atoms whose images lie 12.5 Å apart. There, at one mean-value k-point, away from Γ, VASP relaxed 22 defect structures with PBEsol, and then, with r²SCAN, the best at each charge that the defect held. A relaxation stops, often at its first step in the second functional, once it is predicted to gain under 4 meV more in the first or 8 meV in the second, and that gain is counted. One that runs out of steps may have up to 50 meV left. The size correction (after Kumagai and Oba) uses a static permittivity of 17 to 29 by axis. Of two sites it is on the one that is lowest at a charge of +1, by 1.95 eV in PBEsol. Its other charges were started only there, and on another site its levels may differ.", "Aligned by the mean electrostatic potential, HSE06's valence-band top lies 0.32 eV below r²SCAN's, and its conduction-band bottom 0.32 eV above r²SCAN's, whose gap is 1.16 eV with the supercell's settings. These values leave out spin–orbit coupling, which narrows the ground state's gap by 0.02 eV. Unless it is said below, a deep level stays put while those edges move, so its depth changes by that edge's shift.", "At a charge of +1, its 2 nearest O (at first 1.98 Å away) move about 0.2 Å outwards. At a charge of 0, with one unpaired electron and 71% of the atoms' spin on one Ta, its 2 nearest O (at first 1.98 Å away) move about 0.2 Å outwards. At a charge of −2, with one unpaired electron and 69% of the atoms' spin on one Ta, its 2 nearest O (at first 1.98 Å away) move about 0.2 Å outwards. At a charge of −3, its 2 nearest O (at first 1.98 Å away) move about 0.15 Å outwards.", "At a charge of +1 the defect can capture an electron from the conduction-band bottom, which frees 1.15 eV. The atoms then move, by 4.4 amu^½ Å in mass-weighted distance, and give 0.35 eV to phonons, so the emission peaks at 0.80 eV. Of that relaxation, 0.09 eV is the correction for the cell's size, mostly for the ions' polarisation beyond it. The motion and its forces are only those within the cell. By the forces that set off that motion, the phonons' mean energy is 30 meV, and so the Huang–Rhys factor is 12. That makes the band 0.24 eV wide at half its height in the cold, and 0.34 eV at 300 K. The two states' parabolas cross 0.45 eV up, which is the classical barrier to capture without light. Any error in HSE06's gap passes into these energies. Stiff modes rule the phonons' mean energy, so the Huang–Rhys factor is a lower bound. The electron is taken from its band's edge, though by this method it first traps itself in this crystal, by at least 0.30 eV, which would lower the zero-phonon line by as much. In our tests in GaN, this method's emission peaks were 0.15 to 0.9 eV too low.", "The closed shell at a charge of −1 came out unstable beside a stable open one, from whose structure it wasn't started. So a lower form or spin of it may have been missed, and its energy and levels aren't settled. That charge may be the lowest in mid-gap, so the energy there isn't settled. Two or more of the vacancy's holes can bond the anions around it in many ways, and the search began from few of those. In our tests on cations' vacancies a wider one lowered some states by over 1 eV, and changed the stable charges of 25 of 38, mostly by adding a positive one low in the gap. So at the charges that hold that many holes the energy may be too high, and a stable charge or a level may be missing or wrong.", "These numbers aren't settled, and are only for information. The charges that came out stable are +1, 0, −2 and −3. With the Fermi level at the valence-band top, the formation energy came out at 1.16 eV at a charge of −1. Counted from the valence-band top, the runs put the level (0/−2) at 0.80 eV. In mid-gap the formation energy came out at −0.36 eV.", "With the Fermi level at the valence-band top, the formation energy is 4.36 eV at a charge of +3 and 4.96 eV at +2. By these runs those charges are never stable, and in a larger cell the defect may not keep them.", "By this method, the last hole at a charge of +1 is bound hardly more deeply, if at all, than one that traps itself in the perfect crystal, which gains at least 0.54 eV with its self-interaction avoided. So it may belong or pass to the host, and that charge may not be stable. Its structure at a charge of −1 isn't described here, and may differ by bonds that are broken or made."], "on_the_method": {"known_error": "This sort of defect wasn't checked systematically, but donors' levels deeper than 0.1 eV were 0.4 eV from measured ones on average, and anion vacancies' 0.6 eV; formation energies were 0.5 eV off for Schottky and Frenkel pairs, nearly all in halides, and a like calculation of neutral oxygen vacancies was 0.8 eV off."}}, "run_times": {"this_property": ["Our DFT code, r²SCAN single point (60 atoms, 12 k-points): 35 s on 4 vCPUs (AMD EPYC).", "Our DFT code, HSE06 single point with band energies (60 atoms, 12 k-points, bands at 2 k-points): 12 min on 32 vCPUs (AMD EPYC).", "Our DFT code, r²SCAN single point with band energies (60 atoms, 24 k-points, bands at 4 k-points): 19 s on 16 vCPUs (AMD EPYC).", "Our DFT code, r²SCAN DFPT Γ-point phonons, permittivity and Born charges with their ground state (60 atoms, 24 k-points, further k-points of its own for the field's response): 13 min on 16 vCPUs (Intel Xeon).", "pydefect, finite-size charge corrections, 28 runs: 2 to 3 s each on 4 vCPUs, summing to 68 s.", "Its runs, timed or not, include those on the perfect crystal, and any on an element, but not those behind its hull of competing phases."]}}